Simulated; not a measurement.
{"formula": "NaBa4Al2B8O18Cl3", "space_group": "P4_2nm", "property": "orbital make-up of the electronic states", "method": {"name": "r²SCAN, with Löwdin's projections of the states", "program": "our DFT code", "known_error": "In our tests on 61 crystals, our DFT code and VASP agreed within 0.05 eV on a centre and 1 point on a share nine times in ten, but another choice of orbitals often changes a share by 10 to 60% of itself, and typically moves a centre by 0.1 eV, or by 0.3 for an early metal's d and 0.7 for a metal's p."}, "notes": ["Our DFT code projects the states on free atoms' orbitals, made orthogonal by Löwdin's method, and our own script averages over energy, so counts and shares are approximate.", "A shell's centre is the mean energy of the middle 80% of its filled states, over all its element's atoms, and its marks are the means around their 10% and 90% points. Its count includes its share of the bonds, so a formally empty shell has one too.", "What a shell has below the lowest energy that is counted, as in the 2s bands of N, O and F, is left out, so its count can be short.", "Energies are from the valence-band top, and states are counted down to −12 eV, or −17 for Ba 5p. A shell may have gaps between its marks, so its centre is a mean and needn't be a level. Weight in a distant band can pull a mark far out, and the centre too.", "The shares of the highest filled and the lowest empty state are means over any states that are degenerate with them. Those within 0.3 eV can differ, since a flatter band nearby can outweigh that state.", "The empty d shell of Ba is projected on for the shares, and not for the counts.", "The d shell of Ba is wide enough to take in part of the neighbours' states, so its weight in the filled states can be too high.", "These states are calculated without spin–orbit coupling, which would split Ba 5p.", "The remaining notes are on the crystal's structure and ground state.", "The gap in r²SCAN is typically 20 to 30% too narrow, by our tests."], "caution": "Some of these results are doubtful; see the notes after them.", "structure": {"cell": {"a": 12.113, "c": 6.845}, "sites": [["Na", "2a", 0, 0, 0.0013], ["Ba", "8d", 0.0196, 0.2787, 0.3283], ["Al", "4c", 0.2053, 0.2053, 0.8214], ["B", "4c", 0.2701, 0.2701, 0.1941], ["B", "4c", 0.3189, 0.3189, 0.5262], ["B", "8d", 0.0312, 0.768, 0.7897], ["O", "4c", 0.2008, 0.2008, 0.0779], ["O", "4c", 0.2497, 0.2497, 0.4027], ["O", "4c", 0.3013, 0.3013, 0.7303], ["O", "8d", 0.0598, 0.801, 0.9764], ["O", "8d", 0.0749, 0.2406, 0.731], ["O", "8d", 0.1116, 0.7463, 0.6534], ["Cl", "2a", 0, 0, 0.3895], ["Cl", "4b", 0, 0.5, 0.06]], "relaxed_in": "r²SCAN", "starting_structure": "a measured one from the Crystallography Open Database"}, "values": {"filled_shells": {"Ba 5p": {"electrons_per_atom": 6.0, "centre_eV": -10.61, "lower_mark_eV": -10.7, "upper_mark_eV": -9.8}, "Al 3p": {"electrons_per_atom": 0.7, "centre_eV": -4.13, "lower_mark_eV": -7.3, "upper_mark_eV": -1.7}, "B 2p": {"electrons_per_atom": 1.1, "centre_eV": -5.27, "lower_mark_eV": -7.4, "upper_mark_eV": -2.9}, "O 2p": {"electrons_per_atom": 5.0, "centre_eV": -3.15, "lower_mark_eV": -7.1, "upper_mark_eV": -1.0}, "Cl 3p": {"electrons_per_atom": 5.8, "centre_eV": -1.29, "lower_mark_eV": -2.0, "upper_mark_eV": -0.6}}, "shares_within_0.3_eV_of_the_valence_band_top_percent": {"Cl 3p": 94, "O 2p": 3, "Ba 5d": 2, "the rest": 1}, "shares_within_0.3_eV_of_the_conduction_band_bottom_percent": {"O 2p": 5, "B 2p": 4, "Ba 5d": 4, "Al 3p": 1, "Cl 3p": 1, "the rest": 84}, "shares_of_the_highest_filled_state_percent": {"Cl 3p": 95, "O 2p": 2, "Ba 5d": 2, "the rest": 1}, "shares_of_the_lowest_empty_state_percent": {"O 2p": 3, "B 2p": 3, "Ba 5d": 2, "Al 3p": 1, "the rest": 91}}, "ground_state": {"method": "r²SCAN", "program": "our DFT code", "energy_above_hull_meV_per_atom": 0, "magnetic_order": "none"}, "notes_on_the_results": {"notes": ["The highest energy at which Ba 5p holds most of the states is −10.33 eV, and the next band begins 1.80 eV above that.", "The rest of the states lies in shells that aren't named, such as most elements' outer s, or in no orbital, as between the atoms. At the conduction-band bottom it is so large that the named shells are a poor description. Most metals' empty p shells aren't projected on, so their neighbours' counts and shares take in part of that weight."]}, "run_times": {"this_property": ["Our DFT code, r²SCAN single point with density of states, 2 runs (72 atoms, 36 k-points, 200-point k-mesh for the density of states): 4.4 to 4.5 min each on 16 vCPUs (AMD EPYC).", "Of these, the runs added for the analysis of the shells (methods run: r²SCAN) used 70 vCPU-minutes.", "Of these, the runs added for the analysis of the band edges (methods run: r²SCAN) used 73 vCPU-minutes.", "A calculation may also rest on runs that weren't added for it."]}}